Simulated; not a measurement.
{"series": "Core levels of the products of the adsorption of CO2 on amorphous SiO₂", "what_changes": "how the surface is ended", "about": "These values are gathered from the members' own records, and the series may have further members that aren't given here. A pair of members is compared in the methods that have both. The methods disagree on it if two put it in opposite orders, each by more than any stated margin, and it's otherwise too close to tell if one is within that margin. Signs are counted likewise. A percentage is null where the mean size is within the margin. Agreement between methods doesn't show that they're right.", "quantities": [{"quantity": "O 1s binding energy from the clean face's vacuum level, in eV", "methods_and_checks": ["Plane-wave PAW DFT in VASP 6.6.1, as the difference of total energies with and without a core hole, corrected on a surface for the hole's periodic images. Each functional takes the same structure, which r²SCAN+rVV10 in our DFT code relaxed, mostly from a learned potential's proposal. Each element's binding energies are tied to one measured line, so the functionals' agreement on their size shows little, and it's their changes between members that test them. The runs have a frozen core, and on our test molecules r²SCAN's 2p shifts of Al, Si, P and S were on average 6 to 7% larger than all-electron PySCF's, by up to 0.6 eV, and some metals' were off by as large a share or more. A small shift whose initial- and final-state parts nearly cancel can be off by a larger one. A member with unlike atoms of an element gives the sort that its note names. Unless the quantity names an element, that atom can be of another element from one member to the next, as the one that binds comes first. Outside metals each face has its own zero, its vacuum level, so a change of binding energy between faces includes that of their potentials, and spectra wouldn't show it as it stands. Members can differ in their site and coverage, and their own records have the known errors."], "members": [{"member": "amorphous SiO₂ with 4.1 Si–CH₃ per nm²", "note": "1s of O in CO2, bonded to C, and to Si of the surface; its sort is unchecked against measurements", "r²SCAN": 537.92, "HSE06": 537.91, "PBEsol": 537.89}, {"member": "amorphous SiO₂ with 4.1 OH per nm²", "note": "1s of O in CO2, bonded to C, and to Si of the surface; its sort is unchecked against measurements", "r²SCAN": 539.53, "HSE06": 539.55, "PBEsol": 539.47}, {"member": "dried amorphous SiO₂, with strained, exposed Si and 1.4 free OH per nm²", "note": "1s of O in CO2, bonded to C, and to Si of the surface; its sort is unchecked against measurements", "r²SCAN": 539.0, "HSE06": 539.01, "PBEsol": 538.98}], "agreement": {"margin": 0.1, "all methods": {"on_each_member's_sign": {"agree": 3, "disagree": 0}, "on_each_pair's_order": {"agree": 3, "disagree": 0}}, "HSE06 against r²SCAN": {"on_each_member's_sign": {"agree": 3, "disagree": 0}, "on_each_pair's_order": {"agree": 3, "disagree": 0}, "mean_difference": 0.00667, "mean_absolute_difference_as_percent_of_the_mean_size": 0.0, "mean_absolute_difference_in_changes_between_members_as_percent_of_their_mean_size": 1.9}, "PBEsol against r²SCAN": {"on_each_member's_sign": {"agree": 3, "disagree": 0}, "on_each_pair's_order": {"agree": 3, "disagree": 0}, "mean_difference": -0.0367, "mean_absolute_difference_as_percent_of_the_mean_size": 0.0, "mean_absolute_difference_in_changes_between_members_as_percent_of_their_mean_size": 2.5}}}, {"quantity": "shift from free CO2's O bonded to C, in eV", "methods_and_checks": ["Plane-wave PAW DFT in VASP 6.6.1, as the difference of total energies with and without a core hole, corrected on a surface for the hole's periodic images. Each functional takes the same structure, which r²SCAN+rVV10 in our DFT code relaxed, mostly from a learned potential's proposal. Each element's binding energies are tied to one measured line, so the functionals' agreement on their size shows little, and it's their changes between members that test them. The runs have a frozen core, and on our test molecules r²SCAN's 2p shifts of Al, Si, P and S were on average 6 to 7% larger than all-electron PySCF's, by up to 0.6 eV, and some metals' were off by as large a share or more. A small shift whose initial- and final-state parts nearly cancel can be off by a larger one. A member with unlike atoms of an element gives the sort that its note names. Unless the quantity names an element, that atom can be of another element from one member to the next, as the one that binds comes first. Outside metals each face has its own zero, its vacuum level, so a change of binding energy between faces includes that of their potentials, and spectra wouldn't show it as it stands. Members can differ in their site and coverage, and their own records have the known errors."], "members": [{"member": "amorphous SiO₂ with 4.1 Si–CH₃ per nm²", "note": "1s of O in CO2, bonded to C, and to Si of the surface; counted from free CO2's O bonded to C; its sort is unchecked against measurements", "r²SCAN": -3.52, "HSE06": -3.51, "PBEsol": -3.53}, {"member": "amorphous SiO₂ with 4.1 OH per nm²", "note": "1s of O in CO2, bonded to C, and to Si of the surface; counted from free CO2's O bonded to C; its sort is unchecked against measurements", "r²SCAN": -1.91, "HSE06": -1.87, "PBEsol": -1.95}, {"member": "dried amorphous SiO₂, with strained, exposed Si and 1.4 free OH per nm²", "note": "1s of O in CO2, bonded to C, and to Si of the surface; counted from free CO2's O bonded to C; its sort is unchecked against measurements", "r²SCAN": -2.44, "HSE06": -2.42, "PBEsol": -2.44}], "agreement": {"margin": 0.1, "all methods": {"on_each_member's_sign": {"agree": 3, "disagree": 0}, "on_each_pair's_order": {"agree": 3, "disagree": 0}}, "HSE06 against r²SCAN": {"on_each_member's_sign": {"agree": 3, "disagree": 0}, "on_each_pair's_order": {"agree": 3, "disagree": 0}, "mean_difference": 0.0233, "mean_absolute_difference_in_changes_between_members_as_percent_of_their_mean_size": 1.9}, "PBEsol against r²SCAN": {"on_each_member's_sign": {"agree": 3, "disagree": 0}, "on_each_pair's_order": {"agree": 3, "disagree": 0}, "mean_difference": -0.0167, "mean_absolute_difference_as_percent_of_the_mean_size": 0.6, "mean_absolute_difference_in_changes_between_members_as_percent_of_their_mean_size": 2.5}}}, {"quantity": "C 1s binding energy from the clean face's vacuum level, in eV", "methods_and_checks": ["Plane-wave PAW DFT in VASP 6.6.1, as the difference of total energies with and without a core hole, corrected on a surface for the hole's periodic images. Each functional takes the same structure, which r²SCAN+rVV10 in our DFT code relaxed, mostly from a learned potential's proposal. Each element's binding energies are tied to one measured line, so the functionals' agreement on their size shows little, and it's their changes between members that test them. The runs have a frozen core, and on our test molecules r²SCAN's 2p shifts of Al, Si, P and S were on average 6 to 7% larger than all-electron PySCF's, by up to 0.6 eV, and some metals' were off by as large a share or more. A small shift whose initial- and final-state parts nearly cancel can be off by a larger one. A member with unlike atoms of an element gives the sort that its note names. Unless the quantity names an element, that atom can be of another element from one member to the next, as the one that binds comes first. Outside metals each face has its own zero, its vacuum level, so a change of binding energy between faces includes that of their potentials, and spectra wouldn't show it as it stands. Members can differ in their site and coverage, and their own records have the known errors."], "members": [{"member": "amorphous SiO₂ with 4.1 Si–CH₃ per nm²", "note": "1s of C in CO2, bonded to 2 O, and to C of the surface; its sort is unchecked against measurements", "r²SCAN": 294.01, "HSE06": 294.25, "PBEsol": 293.83}, {"member": "amorphous SiO₂ with 4.1 OH per nm²", "note": "1s of C in CO2, bonded to 2 O, and to O of the surface; its own record has a doubt; its sort is unchecked against measurements. Its energy was slow to settle, probably as electrons drifted into a level that the hole pulls down, so every functional's value may include some or all of that transfer.", "HSE06": 297.01, "PBEsol": 296.43}, {"member": "dried amorphous SiO₂, with strained, exposed Si and 1.4 free OH per nm²", "note": "1s of C in CO2, bonded to 2 O, and to O of the surface; its own record has a doubt; its sort is unchecked against measurements. Its energy was slow to settle, probably as electrons drifted into a level that the hole pulls down, so every functional's value may include some or all of that transfer.", "r²SCAN": 296.4, "HSE06": 296.67, "PBEsol": 296.16}]}, {"quantity": "shift from free CO2's C bonded to 2 O, in eV", "methods_and_checks": ["Plane-wave PAW DFT in VASP 6.6.1, as the difference of total energies with and without a core hole, corrected on a surface for the hole's periodic images. Each functional takes the same structure, which r²SCAN+rVV10 in our DFT code relaxed, mostly from a learned potential's proposal. Each element's binding energies are tied to one measured line, so the functionals' agreement on their size shows little, and it's their changes between members that test them. The runs have a frozen core, and on our test molecules r²SCAN's 2p shifts of Al, Si, P and S were on average 6 to 7% larger than all-electron PySCF's, by up to 0.6 eV, and some metals' were off by as large a share or more. A small shift whose initial- and final-state parts nearly cancel can be off by a larger one. A member with unlike atoms of an element gives the sort that its note names. Unless the quantity names an element, that atom can be of another element from one member to the next, as the one that binds comes first. Outside metals each face has its own zero, its vacuum level, so a change of binding energy between faces includes that of their potentials, and spectra wouldn't show it as it stands. Members can differ in their site and coverage, and their own records have the known errors."], "members": [{"member": "amorphous SiO₂ with 4.1 Si–CH₃ per nm²", "note": "1s of C in CO2, bonded to 2 O, and to C of the surface; counted from free CO2's C bonded to 2 O; its sort is unchecked against measurements", "r²SCAN": -3.61, "HSE06": -3.66, "PBEsol": -3.55}, {"member": "amorphous SiO₂ with 4.1 OH per nm²", "note": "1s of C in CO2, bonded to 2 O, and to O of the surface; counted from free CO2's C bonded to 2 O; its own record has a doubt; its sort is unchecked against measurements. Its energy was slow to settle, probably as electrons drifted into a level that the hole pulls down, so every functional's value may include some or all of that transfer.", "PBEsol": -0.95}, {"member": "dried amorphous SiO₂, with strained, exposed Si and 1.4 free OH per nm²", "note": "1s of C in CO2, bonded to 2 O, and to O of the surface; counted from free CO2's C bonded to 2 O; its own record has a doubt; its sort is unchecked against measurements. Its energy was slow to settle, probably as electrons drifted into a level that the hole pulls down, so every functional's value may include some or all of that transfer.", "r²SCAN": -1.23, "HSE06": -1.24, "PBEsol": -1.22}]}, {"quantity": "shift from the substrate's own line, of a surface atom that the species has changed, in eV", "methods_and_checks": ["Plane-wave PAW DFT in VASP 6.6.1, as the difference of total energies with and without a core hole, corrected on a surface for the hole's periodic images. Each functional takes the same structure, which r²SCAN+rVV10 in our DFT code relaxed, mostly from a learned potential's proposal. Each element's binding energies are tied to one measured line, so the functionals' agreement on their size shows little, and it's their changes between members that test them. The runs have a frozen core, and on our test molecules r²SCAN's 2p shifts of Al, Si, P and S were on average 6 to 7% larger than all-electron PySCF's, by up to 0.6 eV, and some metals' were off by as large a share or more. A small shift whose initial- and final-state parts nearly cancel can be off by a larger one. A member with unlike atoms of an element gives the sort that its note names. Unless the quantity names an element, that atom can be of another element from one member to the next, as the one that binds comes first. Outside metals each face has its own zero, its vacuum level, so a change of binding energy between faces includes that of their potentials, and spectra wouldn't show it as it stands. Members can differ in their site and coverage, and their own records have the known errors."], "members": [{"member": "amorphous SiO₂ with 4.1 Si–CH₃ per nm²", "note": "2p3/2 of surface Si bonded to 3 O, and to O of the species; its sort is unchecked against measurements", "r²SCAN": -0.19, "HSE06": -0.16, "PBEsol": -0.17}, {"member": "amorphous SiO₂ with 4.1 OH per nm²", "note": "1s of surface O bonded to Si, and to C of the species; its sort is unchecked against measurements", "r²SCAN": 1.29, "HSE06": 1.32, "PBEsol": 1.25}, {"member": "dried amorphous SiO₂, with strained, exposed Si and 1.4 free OH per nm²", "note": "2p3/2 of surface Si bonded to 3 O, and to O of the species; its sort is unchecked against measurements", "r²SCAN": -0.08, "HSE06": -0.06, "PBEsol": -0.07}], "agreement": {"margin": 0.1, "all methods": {"on_each_member's_sign": {"agree": 2, "disagree": 0, "too_close_to_tell": 1}, "on_each_pair's_order": {"agree": 2, "disagree": 0, "too_close_to_tell": 1}}, "HSE06 against r²SCAN": {"on_each_member's_sign": {"agree": 2, "disagree": 0, "too_close_to_tell": 1}, "on_each_pair's_order": {"agree": 2, "disagree": 0, "too_close_to_tell": 1}, "mean_difference": 0.0267, "mean_absolute_difference_as_percent_of_the_mean_size": 5.1, "mean_absolute_difference_in_changes_between_members_as_percent_of_their_mean_size": 0.7}, "PBEsol against r²SCAN": {"on_each_member's_sign": {"agree": 2, "disagree": 0, "too_close_to_tell": 1}, "on_each_pair's_order": {"agree": 2, "disagree": 0, "too_close_to_tell": 1}, "mean_difference": -0.00333, "mean_absolute_difference_as_percent_of_the_mean_size": 4.5, "mean_absolute_difference_in_changes_between_members_as_percent_of_their_mean_size": 4.1}}}]}